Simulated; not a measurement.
{"film": "amorphous In₂O₃", "defect": "one added H", "series": "Added H atoms in amorphous In₂O₃, from site to site", "method": "Plane-wave PAW DFT in our DFT code, at the one k-point (¼, ¼, ¼) and at the film's own fixed lattice. r²SCAN found the structures, with the middle of a smooth cutoff at 330 eV in the searches and then at 540 eV. HSE06, DD-PBE0 and HISS are single points at those structures, at 510 eV. DD-PBE0 has 1/ε∞ = 0.243 of exact exchange, by the film's calculated ε∞, and HISS is a double range-separated hybrid. An even number of electrons was relaxed without spin, and then tested for a lower magnetic state in r²SCAN, but in the hybrids only at saddles with a narrow gap. \"HSE06, relaxed\" is no single point, but has each structure converged again in HSE06. At each charge DFT relaxed starting structures about the site, and for a full shell that stayed there a learned potential proposed more. The lowest form at the site was taken, which needn't be the lowest in the cell. Where hops were searched, it then settled, step by step, into any lower minimum that it reaches with its electrons kept, either over less than 0.2 eV or, if that minimum is no hop away, by a way no higher than its lowest hop. Values are for the settled form unless they say otherwise. H was searched throughout one sphere, of radius 3.5 Å about an O, so its forms lie at different places. At +1 it's a hydroxyl. At −1 it was searched as H⁻ on metal, and separately as a hydroxyl beside two electrons that metals trap within 4.2 Å of the H, and a level takes the lower of those in each method unless it says otherwise. That second search mostly began by drawing two metals together as the O between them made way. It had no learned potential, hops or settling, so how fast its form arises is unknown, and charge 0 wasn't started from it. A hop moves an O or H by over 1.5 Å to another site, or changes what an H is bonded to. It keeps any trapped electrons at every minimum and saddle on its way, and in r²SCAN has a barrier back of at least 0.15 eV. Its barrier is r²SCAN's highest saddle over the start, with no zero-point energy or correction for images. Where it has several, those within 0.1 eV of that one were tested too, and some lower ones, as where its prefactor is large. Its rate adds the waiting time over any of them that lengthens the wait by a quarter or more in some method. An untested one may still be the slowest. A rate is along that one way, and counts no time in any minimum but the start. A hop's end may fall further. A single hop may be undone, so these aren't the activation energies of diffusion. Climbing-image nudged elastic bands (NEBs) ran towards the likeliest neighbouring minima. A saddle was sought at each hump, and any that converged was relaxed down both sides, until saddles, or NEBs with no hump, joined the two ends, or a few rounds had run. The lowest hops found are given, with each sort of end in turn. Rates are from harmonic transition-state theory with quantum modes and no thermal expansion, times Skodje and Truhlar's tunnelling factor for a parabolic barrier. A prefactor is one saddle's rate divided by exp(−barrier/kT), so it includes the zero-point energy, which the barrier leaves out. Every method's rate has r²SCAN's prefactor, in which any other mode within 15 cm⁻¹ of zero counts as 15. The modes are the whole cell's, at the lower cutoff. Structures and charges are r²SCAN's. In, Ga and Zn count as bonded to O within 2.65, 2.35 and 2.5 Å, and to H within 2.45, 2.2 and 2.25. A bond to O is broken or made if it passes that by 0.15 Å on both sides. Coordinates are in Å from the O, the vacant site, the H or the middle of two H.", "film's_making": "The film is modelled by 7 cubic, periodic and stoichiometric cells of 180 atoms, with no surface and no hydrogen of their own. A learned potential cooled each from a melt, at 30 K/ps from 1,900 to 700 K, at no pressure. Most compositions were cooled more slowly, but those like this one then tend to crystallise. 5 more of this film's cells were dropped for beginning to crystallise. r²SCAN relaxed the cells to zero pressure, though a cube keeps a shear stress of about 1 GPa, and aged them: it put a vacancy (neutral, and +2) or a proton at each O, or a hydride beside each metal atom, relaxed, undid that and relaxed again, and kept any form that was over 0.04 eV lower with no O–O or metal–metal bond. A wider search can still find lower ones. A sputtered or ALD film isn't made so, and its structure may differ.", "known_errors": "At 34 sites r²SCAN's search was repeated with twice the effort and another seed. Of their 50 lowest barriers, 37 stayed within 0.05 eV. The rest moved by a median of 24%, and three several-fold, mostly as the defect began in another form. At the full cutoff and with opposite finite differences, 12 hops' r²SCAN prefactors moved by 0.08 of a decade (root mean square; 20%), but the harmonic approximation itself wasn't tested. Converged again in cells eight times as large, in r²SCAN at the lower cutoff, 61 barriers moved by 0.10 eV (root mean square; 12% of their mean), and most where the defect rearranges the film widely. Nine more had saddles whose filled level lay over r²SCAN's conduction edge or within 0.3 eV of it, and at least four of those ionised. Even with their electrons kept at the defect, the nine fell by 25% on average (17% in HSE06 at those structures), and two by over 75%. At the same structures, 31 r²SCAN barriers differed in VASP by 0.05 eV (root mean square; 6%). Against the RPA at the same structures, 36 barriers of defects with H were on average 12% lower in r²SCAN, and 7 to 8% in HSE06 and DD-PBE0, while HISS's scattered by 12%. For 24 of bare vacancies, the root mean square difference was 5% in HSE06 and DD-PBE0, 10% in r²SCAN and 14% in HISS. ", "lab_check": "We found no measurement of single hops in a film, or of H⁻'s, so only H⁺'s long-range diffusion was tested. For H⁺ in crystalline In₂O₃, HSE06's diffusivity at 450 °C was 6 times the measured one, within our bar of 30 times, but its activation energy was 44% (0.21 eV) too high, which misses our bar of 25%. In amorphous InGaZnO₄, HSE06's diffusivity (a geometric mean of eight cells) was off from four measured ones by a factor of 12 (from the logarithms' root mean square), within the bar of 30, being about 12 times too low at 100 °C and 19 times too high at 400. Its activation energy was 54% (0.44 eV) over the slope through those four, which misses the bar of 25%, and the other methods' were 46 to 68% over. The search was widened after the first comparison, in which HSE06 had a factor of 14 and 61%. The four are from one study, by way of a later paper's figure, of films rich in H whose ratio we took to be 1:1:1, and don't lie on one line: deuterium's slope up to 200 °C is 0.89 eV, and H's from 300 °C is 1.29. In crystalline ZnO, where we set no bar as measured slopes disagree, HSE06's diffusivity at 300 °C was about 85 times two measured ones, which traps may lower. Models of films' anneals and transistors' drift that were built on like calculations have missed their tests against measurements.", "cell": {"atoms": "In72 O108", "side_Å": 13.59, "film's_density_g/cm³": 6.77}, "site": "cell 7, site 91, an O that was chosen at random, apart from its cell's others", "charges": [{"charge": "+1", "start": {"hydrogen_is": "a hydroxyl", "hydrogen": [{"nearest_O_Å": 1.027, "next_O_Å": 1.52, "between_those_O_Å": 2.55, "nearest_O's_metals": "In at 2.14 Å (5 O), In at 2.28 Å (5 O), In at 2.34 Å (6 O)", "Bader_charge_e": 0.63}]}, "search": "35 relaxations at neighbouring places, 54 NEBs and 64 saddles", "hops": [{"hop": "the proton moves to another O", "saddles_on_the_way": 1, "H_moves_Å": [1.96], "film's_change": {"furthest_move": "O by 0.50 Å", "bonds_made": "1 In–O"}, "saddle": {"its_unstable_mode_moves_most": "H", "hydrogen": [{"nearest_O_Å": 1.215, "next_O_Å": 1.23, "between_those_O_Å": 2.36, "nearest_O's_metals": "In at 2.14 Å (5 O), In at 2.25 Å (5 O), In at 2.35 Å (6 O), In at 2.42 Å (6 O)", "Bader_charge_e": 0.59}], "atoms_within_3.5_Å_of_the_moving_H_xyz": "H 0.00 0.00 0.00; O 0.51 1.10 -0.10; O -0.17 -1.04 0.65; In 2.08 -0.73 0.16; In 0.19 0.70 2.20; In -2.29 -0.78 0.93; O -1.78 1.31 1.51; O 1.75 -1.66 -1.63; O -0.37 0.51 -2.85; In -1.01 2.75 0.09; O 2.29 -0.04 2.15; In 2.05 2.39 -0.85; O -3.14 -0.42 -0.95; In 0.30 -1.41 -3.15", "imaginary_wavenumber_cm⁻¹": 1081}, "end": {"hydrogen_is": "a hydroxyl", "hydrogen": [{"nearest_O_Å": 0.98, "next_O_Å": 1.97, "between_those_O_Å": 2.61, "nearest_O's_metals": "In at 2.23 Å (6 O), In at 2.43 Å (6 O), In at 2.44 Å (6 O)", "Bader_charge_e": 0.57}]}, "end_over_the_start_eV": {"r²SCAN": 0.8, "HSE06": 0.73, "DD-PBE0": 0.73, "HISS": 0.65, "HSE06, relaxed": 0.74}, "barrier_eV": {"r²SCAN": 1.07, "HSE06": 1.03, "DD-PBE0": 1.03, "HISS": 1.02, "HSE06, relaxed": 1.03}, "barrier's_range_across_methods": {"eV": 0.05, "percent_of_their_mean": 4}, "repeats": [{"method": "r²SCAN in VASP 6.6.1, with its usual PAW potentials (In_d, Ga_d, Zn, O and H), at 600 eV and at the same k-point and structures. Where a filled level lies within 0.5 eV of the conduction edge, the lower of a singlet and a triplet is taken. A charged cell's PBEsol start warns of BRMIX, as it begins from neutral atoms.", "barrier_eV": 1.1}], "zero-point_change_eV": -0.09, "rates": {"100 °C": {"prefactor_THz": 260.0, "log10_of_the_rate_per_second": {"r²SCAN": 0.0, "HSE06": 0.6, "DD-PBE0": 0.4, "HISS": 0.6, "HSE06, relaxed": 0.5}, "range_in_decades": 0.6, "H's_rate_over_D's": 4.0}, "250 °C": {"prefactor_THz": 95.0, "log10_of_the_rate_per_second": {"r²SCAN": 3.7, "HSE06": 4.1, "DD-PBE0": 4.0, "HISS": 4.2, "HSE06, relaxed": 4.1}, "range_in_decades": 0.4, "H's_rate_over_D's": 2.5}, "400 °C": {"prefactor_THz": 60.0, "log10_of_the_rate_per_second": {"r²SCAN": 5.8, "HSE06": 6.1, "DD-PBE0": 6.0, "HISS": 6.1, "HSE06, relaxed": 6.1}, "range_in_decades": 0.3, "H's_rate_over_D's": 2.0}}}, {"hop": "the proton moves to another O", "saddles_on_the_way": 1, "H_moves_Å": [2.79], "film's_change": {"furthest_move": "O by 0.63 Å", "move_over_0.5_Å": "3 O and 1 In", "bonds_broken": "1 In–O", "bonds_made": "1 In–O"}, "saddle": {"its_unstable_mode_moves_most": "H", "hydrogen": [{"nearest_O_Å": 1.223, "next_O_Å": 1.28, "between_those_O_Å": 2.49, "nearest_O's_metals": "In at 2.14 Å (4 O), In at 2.19 Å (5 O), In at 2.56 Å (6 O)", "Bader_charge_e": 0.6}], "atoms_within_3.5_Å_of_the_moving_H_xyz": "H 0.00 0.00 0.00; O 0.78 0.94 0.05; O -0.96 -0.82 -0.23; In -1.17 0.51 -2.06; In 1.21 0.76 2.19; O -0.30 -0.52 2.84; In -0.57 -2.92 -0.31; In 2.72 1.03 -0.83; O 0.54 -0.01 -2.98; O -0.22 2.31 2.14; In -0.58 3.11 0.20; O 2.94 -0.97 -1.09; O -1.65 2.43 -1.47; O 2.52 -1.04 1.95; In -3.30 -0.70 0.31", "imaginary_wavenumber_cm⁻¹": 1166}, "end": {"hydrogen_is": "a hydroxyl", "hydrogen": [{"nearest_O_Å": 0.974, "next_O_Å": 2.13, "between_those_O_Å": 2.7, "nearest_O's_metals": "In at 2.22 Å (5 O), In at 2.25 Å (5 O), In at 2.51 Å (6 O)", "Bader_charge_e": 0.57}]}, "end_over_the_start_eV": {"r²SCAN": 0.91, "HSE06": 0.87, "DD-PBE0": 0.88, "HISS": 0.83, "HSE06, relaxed": 0.86}, "barrier_eV": {"r²SCAN": 1.23, "HSE06": 1.31, "DD-PBE0": 1.31, "HISS": 1.42, "HSE06, relaxed": 1.3}, "barrier's_range_across_methods": {"eV": 0.18, "percent_of_their_mean": 14}, "zero-point_change_eV": -0.13, "rates": {"100 °C": {"prefactor_THz": 2000.0, "log10_of_the_rate_per_second": {"r²SCAN": -1.4, "HSE06": -2.4, "DD-PBE0": -2.4, "HISS": -3.8, "HSE06, relaxed": -2.3}, "range_in_decades": 2.5, "H's_rate_over_D's": 4.9}, "250 °C": {"prefactor_THz": 510.0, "log10_of_the_rate_per_second": {"r²SCAN": 2.8, "HSE06": 2.1, "DD-PBE0": 2.1, "HISS": 1.1, "HSE06, relaxed": 2.2}, "range_in_decades": 1.8, "H's_rate_over_D's": 2.8}, "400 °C": {"prefactor_THz": 280.0, "log10_of_the_rate_per_second": {"r²SCAN": 5.2, "HSE06": 4.7, "DD-PBE0": 4.7, "HISS": 3.8, "HSE06, relaxed": 4.7}, "range_in_decades": 1.4, "H's_rate_over_D's": 2.2}}}, {"hop": "the proton moves to another O", "saddles_on_the_way": 1, "at_the_highest": "H turns on its O", "H_moves_Å": [2.76], "film's_change": {"furthest_move": "In by 0.41 Å", "bonds_made": "1 In–O"}, "saddle": {"its_unstable_mode_moves_most": "H", "hydrogen": [{"nearest_O_Å": 0.962, "next_O_Å": 2.13, "between_those_O_Å": 2.76, "nearest_O's_metals": "In at 2.17 Å (5 O), In at 2.23 Å (5 O)", "Bader_charge_e": 0.5}], "atoms_within_3.5_Å_of_the_moving_H_xyz": "H 0.00 0.00 0.00; O 0.96 0.08 -0.06; O -1.30 1.14 -1.24; In -2.10 0.77 0.67; In 1.25 -2.07 -0.16; In 0.74 1.92 -1.29; O -0.05 -2.19 -1.93; O -2.55 -1.41 -0.63; In -1.71 -0.69 -2.43; O -0.28 -3.09 0.79; O 1.24 0.87 2.93; O -2.46 -0.63 2.10; O -1.64 2.48 1.67", "imaginary_wavenumber_cm⁻¹": 388}, "end": {"hydrogen_is": "a hydroxyl", "hydrogen": [{"nearest_O_Å": 0.971, "next_O_Å": 2.05, "between_those_O_Å": 2.59, "nearest_O's_metals": "In at 2.20 Å (5 O), In at 2.39 Å (5 O), In at 2.40 Å (6 O)", "Bader_charge_e": 0.53}]}, "end_over_the_start_eV": {"r²SCAN": 1.18, "HSE06": 1.16, "DD-PBE0": 1.17, "HISS": 1.13}, "barrier_eV": {"r²SCAN": 1.45, "HSE06": 1.4, "DD-PBE0": 1.41, "HISS": 1.3, "HSE06, relaxed": 1.39}, "barrier's_range_across_methods": {"eV": 0.15, "percent_of_their_mean": 11}, "zero-point_change_eV": -0.01, "rates": {"100 °C": {"prefactor_THz": 260.0, "log10_of_the_rate_per_second": {"r²SCAN": -5.2, "HSE06": -4.5, "DD-PBE0": -4.6, "HISS": -3.2, "HSE06, relaxed": -4.3}, "range_in_decades": 2.0, "H's_rate_over_D's": 1.1}, "250 °C": {"prefactor_THz": 350.0, "log10_of_the_rate_per_second": {"r²SCAN": 0.6, "HSE06": 1.1, "DD-PBE0": 1.0, "HISS": 2.0, "HSE06, relaxed": 1.2}, "range_in_decades": 1.4, "H's_rate_over_D's": 1.1}, "400 °C": {"prefactor_THz": 430.0, "log10_of_the_rate_per_second": {"r²SCAN": 3.8, "HSE06": 4.2, "DD-PBE0": 4.1, "HISS": 4.9, "HSE06, relaxed": 4.2}, "range_in_decades": 1.1, "H's_rate_over_D's": 1.1}}, "notes": ["At the end, relaxing in HSE06 led to another structure, with a move of 0.6 Å, so that has no value."]}], "notes": ["It also shifts to and from a neighbouring place, over less than 0.2 eV and with too low a barrier back to count as a hop."]}, {"charge": "−1", "start": {"hydrogen_is": "H on metal", "hydrogen": [{"nearest_O_Å": 2.534, "its_metals": "In at 1.72 Å (5 O)", "Bader_charge_e": -0.32}]}, "search": "22 relaxations at neighbouring places, 12 NEBs and 19 saddles", "ionising": "It can give electrons to the conduction band, as it becomes a hydroxyl. In r²SCAN the lowest such way found has its top 0.70 eV over the start. That is only an upper bound, and has no rate, since the band lies well over its true edge at this k-point.", "hops": "None with a converged saddle and its electrons trapped all the way was found within about 2.5 eV, which doesn't show that there is none."}], "note_on_the_runs": "A run of rough relaxations has up to four, with the time of all and the steps of the longest.", "run_times": ["rough r²SCAN relaxations of a search, in our DFT code, 16 runs (181 atoms): 142 to 684 s each on 8 vCPUs (AMD EPYC).", "rough r²SCAN bands, with their saddles and descents, in our DFT code, 66 runs (181 atoms): 226 to 3,099 s each on 8 vCPUs (AMD EPYC, Intel Xeon).", "r²SCAN saddle search and single point, in our DFT code, 4 runs (181 atoms): 381 to 483 s each on 8 vCPUs (AMD EPYC).", "single points in HSE06, DD-PBE0, HISS, with the search for lower states, in our DFT code, 6 runs (181 atoms): 40 to 71 s each on one H200.", "HSE06 saddle search and single point, in our DFT code, 3 runs (181 atoms): 32 to 46 s each on one H200.", "r²SCAN relaxation and single point, in our DFT code, 3 runs (181 atoms): 255 to 304 s each on 8 vCPUs (AMD EPYC).", "HSE06 relaxation and single point, in our DFT code, 3 runs (181 atoms): 22 to 37 s each on one H200.", "the whole cell's rough r²SCAN force constants, by finite differences, in our DFT code, 4 runs (181 atoms): 227 to 263 s each on one H200."]}